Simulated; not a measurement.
{"formula": "La2Cr2C2N", "space_group": "C2/m", "property": "altermagnetism and spin splitting", "method": {"name": "r²SCAN", "program": "dft", "known_error": "Its classing of a given order agreed with a second analysis for all 137 antiferromagnets in our tests, so it is as sure as the calculated order and structure."}, "notes": ["In the calculated order, spins are opposed in all of the Cr–Cr pairs at 2.53 Å and in none at 3.43 Å. The real crystal's pattern can be another.", "The remaining notes are on the crystal's structure and ground state.", "r²SCAN can give a metal moments that are too large, or that the real one lacks, and can choose the wrong order.", "r²SCAN puts the magnetic metals Cr, Fe and Co too low in energy beside many of their compounds, so this crystal's energy above the hull may be too high."], "values": {"is_altermagnet": false, "largest_spin_moment_within_a_sphere_μB": 1.07}, "structure": {"cell": {"a": 10.563, "b": 3.429, "c": 6.615, "beta": 122.31}, "sites": [["La", "4i", 0.4277, 0, 0.6657], ["Cr", "4i", 0.1975, 0, 0.0771], ["C", "4i", 0.1992, 0, 0.7672], ["N", "2a", 0, 0, 0]], "relaxed_in": "r²SCAN", "starting_structure": "a calculated one from the Alexandria database"}, "ground_state": {"method": "r²SCAN", "program": "dft", "energy_above_hull_meV_per_atom": 99, "magnetic_order": "antiferromagnetic"}, "notes_on_the_results": {"notes": ["It isn't an altermagnet, since a translation takes one spin's atoms to the other's, which makes the two spins' bands the same at every k-point. None of the orders that were searched is one."]}}